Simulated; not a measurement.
{"formula": "SrO2", "space_group": "I4/mmm", "property": "relaxed structure and ground state", "method": {"name": "LAK", "program": "VASP 6.6.1", "in_general": "The crystal is relaxed with density functional theory in VASP, a plane-wave PAW code, using LAK, a meta-GGA functional, with spin. DFT starts from a learned potential's guess (PET-MAD or PET-OMat) where that lies near the starting structure, and from the starting structure too where the guess goes far. A few collinear magnetic orders are tried wherever a moment survives, and the relaxation keeps the starting symmetry unless such an order lowers it. All this is at 0 K, for perfectly ordered crystals, without zero-point energy, spin–orbit coupling, a Hubbard U or long-range dispersion forces. VASP gives the energies, forces and stresses, and our own optimiser moves the atoms and the cell, with the stress corrected for the finite cutoff."}, "values": {"volume_Å3_per_atom": 14.28, "density_g_per_cm3": 4.64, "formation_energy_eV_per_atom": -2.105, "band_gap_eV": 3.62, "least_direct_gap_eV": 3.62, "magnetic_order": "none"}, "structure": {"cell": {"a": 3.573, "c": 6.709}, "sites": [["Sr", "2a", 0, 0, 0], ["O", "4e", 0, 0, 0.3882]], "relaxed_in": "LAK", "starting_structure": "a measured one from the Crystallography Open Database", "before_relaxation": {"space_group": "I4/mmm", "cell": {"a": 3.55, "c": 6.55}, "sites": [["Sr", "2a", 0, 0, 0], ["O", "4e", 0, 0, 0.397]]}}, "measured": ["Measured at an unlisted temperature: a = 3.550 Å and c = 6.550 Å (Zeitschrift für Kristallographie 92, 344, 1935; COD 1010114). Cells that old were often given in kX units, and so may be 0.2% too short. The relaxed volume is 3.8% larger. In the measured cell, the relaxed fractional coordinates put every atom within 0.06 Å of its measured place."], "notes_on_the_results": {"notes": ["Relaxed SrO₂: space group I4/mmm, 3 atoms in the primitive cell, 14.28 Å³ per atom, 4.64 g/cm³", "Neighbours: Sr has 10 O (2 at 2.60 and 8 at 2.64 Å). O has 1 O at 1.50 Å and 5 Sr (1 at 2.60 and 4 at 2.64 Å). The shortest Sr–Sr distance is 3.57 Å.", "Formation energy: −2.105 eV per atom, from fcc Sr (space group Fm-3m) and O₂ molecules.", "Magnetism: no moments survive from a start with parallel spins.", "Band gap (LAK): 3.62 eV, direct, at the zone-boundary point k = (0, 0, 1). Here k is in the reciprocal axes of the conventional cell."]}, "run_times": {"this_calculation": ["VASP, LAK single point, 2 runs (3 atoms): 36 s (432 k-points) and 49 s (5×5×5 k-mesh, spin-polarised, light settings) on 4 vCPUs (AMD EPYC).", "The learned potential PET-OMat, finite-difference Hessian to precondition DFT's relaxation, 2 runs (3 atoms): 9 to 15 s each on 4 vCPUs.", "VASP, LAK relaxation, 2 runs (3 atoms, 3 steps): 96 s (432 k-points) and 1.8 min (5×5×5 k-mesh) on 4 vCPUs (AMD EPYC).", "VASP, LAK single point with band energies (3 atoms, 200 k-points, bands at 117 k-points): 84 s on 4 vCPUs (AMD EPYC).", "Together these used 27 vCPU-minutes."]}}